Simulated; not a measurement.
{"formula": "La2Mg4FeRh", "space_group": "Amm2", "property": "magnetic moments under pressure", "method": {"name": "r²SCAN, from cells of slightly less and more volume with the shape and atoms relaxed, at 0 K", "program": "dft", "known_error": "In our tests of r²SCAN on three strongly magnetic metals, the net moment's fall with pressure was within 12% of the measured one in two of them, but three times too small in YFe₂, and in 29 crystals whose d ln m/d ln V was 1 or more, another meta-GGA found no magnetic order in half, and typically differed by a factor of two in the rest."}, "notes": ["The remaining notes are on the crystal's structure and ground state.", "r²SCAN puts the magnetic metals Cr, Fe and Co too low in energy beside many of their compounds, so one that has been made can seem unstable, most of all where that element is among its competing phases.", "r²SCAN can give a metal moments that are too large, or that the real one lacks, and can choose the wrong order."], "values": {"log_moment_slope_with_log_volume": 0.85, "hydrostatic_bulk_modulus_GPa": 49.1}, "structure": {"cell": {"a": 8.333, "b": 4.391, "c": 10.234}, "sites": [["La", "2a", 0, 0, 0], ["La", "2b", 0.5, 0, 0.1078], ["Mg", "4c", 0.1988, 0, 0.7133], ["Mg", "4c", 0.3082, 0, 0.3968], ["Fe", "2a", 0, 0, 0.2739], ["Rh", "2b", 0.5, 0, 0.848]], "relaxed_in": "r²SCAN", "starting_structure": "a calculated one from the Open Quantum Materials Database"}, "ground_state": {"method": "r²SCAN", "program": "dft", "energy_above_hull_meV_per_atom": 122, "magnetic_order": "antiferromagnetic"}, "notes_on_the_results": {"notes": ["With 2% less and more volume (steps of 0.02 in ln V), and the shape and atoms relaxed, in the same magnetic order, the pressure changes by +1.03 and −0.94 GPa, which is a bulk modulus of 49.1 GPa. Each 1% of volume changes a by 0.29%, b by 0.39% and c by 0.32%.", "The integral of the spin density's size, which is 0.51 μB per atom, changes by −1.71% when squeezed and by +1.68% when stretched, so d ln m/d ln V is 0.85."]}, "run_times": {"this_property": ["r²SCAN relaxation in a fixed cell, 8 runs (16 atoms, 288 k-points, spin-polarised): from 72 s (3 steps) to 1.9 min (5 steps) on 16 vCPUs (AMD EPYC), summing to 13 min."]}}